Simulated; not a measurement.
{"formula": "VFeIrZn", "space_group": "F-43m", "property": "band gap", "method": {"name": "HSE06, without phonons or spin–orbit coupling", "program": "dft", "known_error": "In our tests HSE06 closed several narrow gaps, of up to 0.3 eV, and an optical one of 0.75 eV. A zero can also be false where the real crystal has a lower symmetry."}, "notes": ["The remaining notes are on the crystal's structure and ground state.", "r²SCAN puts the magnetic metals Cr, Fe and Co too low in energy beside many of their compounds, so one that has been made can seem unstable, most of all where that element is among its competing phases.", "r²SCAN can give a metal moments that are too large, or that the real one lacks, and can choose the wrong order."], "values": {"band_gap_eV": 0.0}, "structure": {"cell": {"a": 5.93}, "sites": [["V", "4a", 0, 0, 0], ["Fe", "4c", 0.25, 0.25, 0.25], ["Ir", "4d", 0.75, 0.75, 0.75], ["Zn", "4b", 0.5, 0.5, 0.5]], "relaxed_in": "r²SCAN", "starting_structure": "a calculated one from the Open Quantum Materials Database"}, "ground_state": {"method": "r²SCAN", "program": "dft", "energy_above_hull_meV_per_atom": 77, "band_gap_eV": 0.0, "band_gap_with_spin_orbit_eV": 0.0, "magnetic_order": "antiferromagnetic"}, "notes_on_the_results": {"notes": ["HSE06's result is from a start with a U on the d or f orbitals (but none in the result), which ends 22 meV per atom below the usual start, with no atom moved."]}, "run_times": {"this_property": ["HSE06 single point with band energies, 2 runs (8 atoms, 245 k-points, bands at 13 k-points, spin-polarised): 15 to 26 min each on 16 vCPUs (AMD EPYC).", "HSE06 single point (8 atoms, 245 k-points, spin-polarised): 7.8 min on 16 vCPUs (AMD EPYC).", "Together these used 13 vCPU-hours."]}}